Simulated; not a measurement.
{"series": "Loss of nPr from Si(nPr)Z3 as a radical, in the gas", "what_changes": "the ligand Z, which stays", "about": "These values are gathered from the members' own records, and the series may have further members that aren't given here. A pair of members is compared in the methods that have both. The methods disagree on it if two put it in opposite orders, each by more than any stated margin, and it's otherwise too close to tell if one is within that margin. Signs are counted likewise. A percentage is null where the mean size is within the margin. Agreement between methods doesn't show that they're right.", "quantities": [{"quantity": "the reaction's enthalpy at 298 K, in kJ/mol", "methods_and_checks": ["Single points, in Gaussian bases, on PBE0-D3(BJ) structures, with shared vibrational and spin–orbit terms. CCSD(T) is in a triple-zeta basis, with MP2's correction to quadruple zeta. A member may never have been made. The check that follows covers only the members that are marked as within it. On 36 measured main-group bond enthalpies (nearly all to H, halogens or alkyls, and none of them to Ga or In), ωB97M-V is off by a mean of 10 kJ/mol (3.1%), and passes the marks that were set beforehand."], "members": [{"member": "SiH3(nPr) (Z = H)", "note": "It's within the check.", "ωB97M-V": 360.2, "PBE0-D3(BJ)": 340.7, "r²SCAN-D4": 323.0, "ωB97M(2)": 361.8, "CCSD(T)": 353.5}, {"member": "SiMe3(nPr) (Z = Me)", "note": "It's within the check.", "ωB97M-V": 378.8, "PBE0-D3(BJ)": 353.6, "r²SCAN-D4": 337.2, "ωB97M(2)": 378.1, "CCSD(T)": 371.3}, {"member": "Si(nPr)4 (Z = nPr, propyl)", "note": "It's within the check.", "ωB97M-V": 379.4, "PBE0-D3(BJ)": 352.9, "r²SCAN-D4": 335.9, "ωB97M(2)": 377.4, "CCSD(T)": 370.6}, {"member": "Si(nPr)F3 (Z = F)", "note": "It's within the check.", "ωB97M-V": 417.6, "PBE0-D3(BJ)": 394.7, "r²SCAN-D4": 378.1, "ωB97M(2)": 414.7, "CCSD(T)": 411.8}, {"member": "Si(nPr)Cl3 (Z = Cl)", "note": "It's within the check.", "ωB97M-V": 387.6, "PBE0-D3(BJ)": 364.8, "r²SCAN-D4": 345.7, "ωB97M(2)": 390.4, "CCSD(T)": 383.4}, {"member": "Si(nPr)(NMe2)3 (Z = NMe2, dimethylamido)", "note": "It's within the check.", "ωB97M-V": 381.8, "PBE0-D3(BJ)": 353.1, "r²SCAN-D4": 333.1, "ωB97M(2)": 378.8, "CCSD(T)": 372.9}, {"member": "Si(nPr)(OMe)3 (Z = OMe, methoxo)", "note": "It's within the check.", "ωB97M-V": 399.7, "PBE0-D3(BJ)": 374.0, "r²SCAN-D4": 355.4, "ωB97M(2)": 396.9, "CCSD(T)": 392.6}], "agreement": {"margin": 4.0, "all methods": {"on_each_member's_sign": {"agree": 7, "disagree": 0}, "on_each_pair's_order": {"agree": 18, "disagree": 0, "too_close_to_tell": 3}}, "PBE0-D3(BJ) against ωB97M-V": {"on_each_member's_sign": {"agree": 7, "disagree": 0}, "on_each_pair's_order": {"agree": 18, "disagree": 0, "too_close_to_tell": 3}, "mean_difference": -24.5, "mean_absolute_difference_as_percent_of_the_mean_size": 6.3, "mean_absolute_difference_in_changes_between_members_as_percent_of_their_mean_size": 17.0}, "r²SCAN-D4 against ωB97M-V": {"on_each_member's_sign": {"agree": 7, "disagree": 0}, "on_each_pair's_order": {"agree": 18, "disagree": 0, "too_close_to_tell": 3}, "mean_difference": -42.4, "mean_absolute_difference_as_percent_of_the_mean_size": 11.0, "mean_absolute_difference_in_changes_between_members_as_percent_of_their_mean_size": 20.7}, "ωB97M(2) against ωB97M-V": {"on_each_member's_sign": {"agree": 7, "disagree": 0}, "on_each_pair's_order": {"agree": 18, "disagree": 0, "too_close_to_tell": 3}, "mean_difference": -1.0, "mean_absolute_difference_as_percent_of_the_mean_size": 0.6, "mean_absolute_difference_in_changes_between_members_as_percent_of_their_mean_size": 12.8}, "CCSD(T) against ωB97M-V": {"on_each_member's_sign": {"agree": 7, "disagree": 0}, "on_each_pair's_order": {"agree": 18, "disagree": 0, "too_close_to_tell": 3}, "mean_difference": -7.0, "mean_absolute_difference_as_percent_of_the_mean_size": 1.8, "mean_absolute_difference_in_changes_between_members_as_percent_of_their_mean_size": 9.4}}}, {"quantity": "the length of the bond that breaks, in Å", "methods_and_checks": ["Relaxed in PBE0-D3(BJ), in the DFT code. On 33 measured gas-phase bond lengths, PBE0-D3(BJ) is off by a mean of 0.009 Å (0.5%), and passes the marks that were set beforehand."], "members": [{"member": "SiH3(nPr) (Z = H)", "PBE0-D3(BJ)": 1.875}, {"member": "SiMe3(nPr) (Z = Me)", "PBE0-D3(BJ)": 1.882}, {"member": "Si(nPr)4 (Z = nPr, propyl)", "PBE0-D3(BJ)": 1.884}, {"member": "Si(nPr)F3 (Z = F)", "PBE0-D3(BJ)": 1.833}, {"member": "Si(nPr)Cl3 (Z = Cl)", "PBE0-D3(BJ)": 1.847}, {"member": "Si(nPr)(NMe2)3 (Z = NMe2, dimethylamido)", "PBE0-D3(BJ)": 1.876}, {"member": "Si(nPr)(OMe)3 (Z = OMe, methoxo)", "PBE0-D3(BJ)": 1.853}]}]}